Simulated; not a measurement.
{"formula": "AlTaO4", "space_group": "P2_1/c", "property": "lattice thermal conductivity", "of": {"temperature_K": 300}, "method": {"name": "the phonons' Boltzmann equation with three-phonon, four-phonon and isotope scattering, and wave-like tunnelling between branches, on forces from r²SCAN", "program": "The DFT code, phono3py 4.13 and FourPhonon 1.3, with our own scripts for the force constants", "known_error": "In our test of r²SCAN near 300 K on 44 crystals that are bonded in three dimensions, it lay typically 13% above single crystals' measured values and 50% above polycrystals', and one in ten was off by a factor of 2."}, "notes": ["The crystal is taken as perfectly ordered, and any mixing of its elements on one kind of site, as in a solid solution, would usually lower the conductivity, and greatly if their masses differ widely.", "The conductivity is a mean over directions, for the perfect lattice as it is at 0 K, whether or not that survives to this temperature.", "The force constants were fitted to the forces in 118 randomly displaced supercells, with Born charges found by perturbation theory with r²SCAN.", "The strongest bonds set the cubic forces' share, which says little of a loosely held atom.", "The carriers' medians are weighted by the heat that each mode carries, and that of the free path needn't be the product of the other two. These medians follow whichever modes still carry the heat, so more scattering can raise them.", "Branches are counted from the lowest at each wavevector.", "The phonons' mesh has 729 wavevectors, and a listed mode's share of the heat is that of all its equivalent wavevectors together. The modes nearest Γ also stand for the longer waves that the mesh misses, so their shares, and those of the lowest frequencies, depend on the mesh.", "Tunnelling between branches is in the conductivity, and is left out of the shares of the heat and of the medians.", "Wavevectors q are in the reciprocal axes of the conventional cell.", "The values leave out spin–orbit coupling.", "The remaining notes are on the crystal's structure and ground state.", "The gap in r²SCAN is typically 20 to 30% too narrow, by our tests."], "values": {"conductivity_W_per_m_K": 9.3, "conductivity_by_axis_W_per_m_K": {"a": 7.9, "b": 8.1, "c": 11}, "principal_conductivities_W_per_m_K": [7.9, 8.1, 12], "isotopically_pure_conductivity_W_per_m_K": 9.3, "conductivity_in_100_nm_grains_W_per_m_K": 7.0, "conductivity_by_axis_within_one_100_nm_grain_W_per_m_K": {"a": 5.8, "b": 6.2, "c": 8.8}, "frequency_below_which_heat_is_carried_in_100_nm_grains_cm-1": {"50%": 102, "90%": 273}, "percent_of_heat_by_the_lowest_three_branches_in_100_nm_grains": 57, "lattice_thermal_diffusivity_mm2_per_s": 3.3, "isochoric_heat_capacity_MJ_per_m3_K": 2.85, "heat_carriers": {"median_free_path_nm": 19, "median_speed_km_per_s": 3.4, "median_lifetime_ps": 5.6, "percent_of_heat_capacity_that_carries_half_the_heat": 2.5}, "frequency_below_which_heat_is_carried_cm-1": {"50%": 86, "90%": 238}, "percent_of_heat_by_frequency_cm-1": {"0 to 50": 15, "50 to 100": 45, "100 to 150": 14, "150 to 200": 11, "200 to 250": 6, "250 to 300": 3, "300 to 350": 2, "over 350": 4}, "percent_of_heat_by_branch": {"1": 30, "2": 19, "3": 17, "4": 7, "5": 5, "6": 5, "7 to 36": 17}, "modes_that_carry_the_most_heat": [{"branch": 3, "at": "q = (1/9, 0, 0)", "equivalent_wavevectors": 2, "frequency_cm-1": 60, "speed_km_per_s": 7.8, "lifetime_ps": 41, "percent_of_heat": 4.3}, {"branch": 1, "at": "q = (0, 0, 1/9)", "equivalent_wavevectors": 2, "frequency_cm-1": 31, "speed_km_per_s": 4.0, "lifetime_ps": 65, "percent_of_heat": 1.9}, {"branch": 1, "at": "q = (1/9, 1/9, 0)", "equivalent_wavevectors": 4, "frequency_cm-1": 40, "speed_km_per_s": 3.9, "lifetime_ps": 33, "percent_of_heat": 1.7}, {"branch": 3, "at": "q = (0, 0, 1/9)", "equivalent_wavevectors": 2, "frequency_cm-1": 57, "speed_km_per_s": 7.5, "lifetime_ps": 16, "percent_of_heat": 1.5}, {"branch": 1, "at": "q = (0, 1/9, 0)", "equivalent_wavevectors": 2, "frequency_cm-1": 34, "speed_km_per_s": 4.0, "lifetime_ps": 46, "percent_of_heat": 1.5}, {"branch": 3, "at": "q = (0, 1/9, 0)", "equivalent_wavevectors": 2, "frequency_cm-1": 53, "speed_km_per_s": 6.3, "lifetime_ps": 17, "percent_of_heat": 1.4}, {"branch": 1, "at": "q = (1/9, 1/9, −1/9)", "equivalent_wavevectors": 4, "frequency_cm-1": 31, "speed_km_per_s": 2.3, "lifetime_ps": 82, "percent_of_heat": 1.4}, {"branch": 3, "at": "q = (1/9, 0, −1/9)", "equivalent_wavevectors": 2, "frequency_cm-1": 52, "speed_km_per_s": 6.1, "lifetime_ps": 20, "percent_of_heat": 1.3}], "heat_capacity_weighted_anharmonic_linewidth_percent_of_frequency": 2.6, "cubic_forces_at_classical_thermal_displacements_percent_of_harmonic": 13, "four_phonon_percent_of_heat_carrying_phonons_scattering": 6, "tunnelling_percent_of_conductivity": 5}, "measured": ["Measured on TaAlO4 (C2/m): thermal conductivity 3.9 W/(m K) (polycrystal, 94.5% dense, 298 K, laser flash with DSC heat capacity)."], "structure": {"cell": {"a": 5.416, "b": 4.599, "c": 5.479, "beta": 114.49}, "sites": [["Al", "2a", 0, 0, 0], ["Ta", "2d", 0.5, 0, 0.5], ["O", "4e", 0.1497, 0.2009, 0.3477], ["O", "4e", 0.3404, 0.6884, 0.6437]], "relaxed_in": "r²SCAN", "starting_structure": "a calculated one from the Alexandria database"}, "ground_state": {"method": "r²SCAN", "program": "dft", "energy_above_hull_meV_per_atom": 64, "magnetic_order": "none"}, "notes_on_the_results": {"notes": ["The direction of the lowest principal value lies 2° from a.", "The conductivity would be 7% higher without four-phonon scattering, and 1% higher in the relaxation-time approximation.", "Our own correction for the longest sound waves, which phono3py's mesh samples poorly, gives 10% of the conductivity.", "The grains' walls are taken to scatter every phonon. The conductivity in grains includes 0.50 W/(m K) of tunnelling, which was calculated again with the walls' scattering added to the modes' widths. The values by axis within one grain include tunnelling.", "Tunnelling isn't calculated again for the mean values without four-phonon scattering and with one isotope of each element, but is held at 0.50 W/(m K).", "By the fitted force constants, the lowest optical mode at Γ is 80 cm⁻¹, with 85% of its kinetic energy on Ta and 12% on Al; and the lowest mode of the waves that double the cell, at q = (0, 1/2, 1/2), is 51 cm⁻¹, with 97% of its kinetic energy on Ta. A mode can be low because its atoms are heavy, so these shares needn't show which atom is held most loosely.", "A separate calculation of its harmonic spectrum, by frozen waves, found no imaginary mode at its own wavevectors.", "The remaining notes are on the crystal's structure and ground state.", "The crystal lies 64 meV per atom above another structure of this formula, a measured one (COD 9004254) in space group Pbcn."]}, "run_times": {"this_property": ["Drawing of randomly displaced supercells: 2 s on 4 vCPUs (Intel Xeon).", "r²SCAN single point, 62 runs: from 16 s (36 atoms, 9 k-points) to 28 s (48 atoms, 9 k-points) on 4 vCPUs (Intel Xeon), summing to 23 min.", "r²SCAN single point, 60 runs: from 4 s to 21 s (both of those: 60 atoms, 2×2×2 k-mesh) on 16 vCPUs, summing to 8.5 min.", "r²SCAN DFPT permittivity and Born charges with their ground state (12 atoms, 120 k-points, further k-points of its own for the field's response): 11 s on 16 vCPUs (Intel Xeon).", "phono3py and FourPhonon, phonon Boltzmann transport with three-phonon scattering and randomly sampled four-phonon processes, after a fit of force constants to given forces (12 atoms, 729 three-phonon q-points): 6.7 min on 16 vCPUs (AMD EPYC).", "Together these used 5.6 vCPU-hours."]}}